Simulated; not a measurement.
{"formula": "V2NiPt3", "space_group": "Cmmm", "property": "plasma frequency and Fermi velocity", "method": {"name": "r²SCAN", "program": "The DFT code and BoltzTraP2 26.3.1", "known_error": "In our tests on 28 metals, its plasma frequencies missed the measured ones by 13% in the median and were mostly too high, most of all in the magnets Fe and FeSn, at 1.7 and 2.6 times the measured."}, "notes": ["BoltzTraP2 interpolated the bands from 6852 irreducible k-points. The sums over the Fermi surface are at 300 K, without spin–orbit coupling. The plasma frequency is Drude's, unscreened. All electrons are taken to have one mean free path λ, which isn't calculated. Correlations that make electrons heavier are left out.", "These are the figures of the magnetic order that is given, and can change much with that order.", "The remaining notes are on the crystal's structure and ground state.", "r²SCAN can give a metal moments that are too large, or that the real one lacks, and can choose the wrong order.", "r²SCAN's large moments on V made several metals' volumes over 5% too large in our tests."], "values": {"plasma_frequency_eV": 2.9, "rms_fermi_velocity_1e5_m_per_s": 2.23, "resistivity_times_mean_free_path_1e-16_ohm_m2": 14.9, "lowest_plasma_frequency_eV": 2.66, "highest_plasma_frequency_eV": 3.21, "resistivity_times_mean_free_path_along_best_axis_1e-16_ohm_m2": 12.8, "resistivity_times_mean_free_path_along_worst_axis_1e-16_ohm_m2": 17.6}, "structure": {"cell": {"a": 3.858, "b": 11.492, "c": 3.771}, "sites": [["V", "4i", 0, 0.333, 0], ["Ni", "2a", 0, 0, 0], ["Pt", "2c", 0.5, 0, 0.5], ["Pt", "4j", 0, 0.166, 0.5]], "relaxed_in": "r²SCAN", "starting_structure": "a calculated one from the Alexandria database"}, "ground_state": {"method": "r²SCAN", "program": "dft", "energy_above_hull_meV_per_atom": 60, "magnetic_order": "antiferromagnetic"}, "notes_on_the_results": {"notes": ["The plasma frequency is 3.21 eV along a, 2.80 along b and 2.66 along c, with a root mean square of 2.90. On their own k-mesh, these sums have 0.90 states per eV and atom at the Fermi level.", "The resistivity times λ is 12.8 × 10⁻¹⁶ Ω m² along a, 15.1 along c and 17.6 along b, with a harmonic mean of 14.9."]}, "run_times": {"this_property": ["r²SCAN single point with band energies, 31 runs (12 atoms, 768 k-points, spin-polarised): from 38 s (bands at 320 k-points) to 3.6 min (bands at 428 k-points) on 16 vCPUs, summing to 49 min.", "BoltzTraP2, band interpolation and Boltzmann transport, 4 runs (12 atoms, 24 bands): from 5 s (140 irreducible k-points) to 32 s (2,414 irreducible k-points) on 4 vCPUs (AMD EPYC), summing to 58 s.", "BoltzTraP2, band interpolation and Boltzmann transport (12 atoms, 22 bands, 6,852 irreducible k-points): 2.1 min on 32 vCPUs (AMD EPYC).", "Together these used 14 vCPU-hours."]}}